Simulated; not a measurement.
{"formula": "C13H14ClN3O2", "space_group": "P2_1", "property": "refractive index and optical absorption", "method": {"name": "r²SCAN+rVV10 by independent particles, moved to HSE06's gap, without excitons, local fields, phonons or spin–orbit coupling", "program": "dft", "known_error": "In our tests on three crystals of molecules or rare-gas atoms the refractive index was 6 to 9% too high, partly because their relaxed cells are denser than the measured ones."}, "notes": ["Local fields, which are strong in a molecule or a molecular ion, would lower the index most along its bonds, and can halve the birefringence, though they hardly changed a carbonate's.", "The onsets rest on HSE06's gap, which is too narrow in such crystals, and leave out excitons, which lower a real edge and so take back much of that error, or reverse it. In our two tests, that gap lay 0.3 and 0.4 eV above the measured edge of absorption.", "Coordinates of k are in the reciprocal axes of the conventional cell.", "The remaining notes are on the crystal's structure and ground state.", "In a crystal of molecules, the gap in r²SCAN+rVV10 was typically 35 to 45% narrower than by G₀W₀ in our tests."], "structure": {"cell": {"a": 4.733, "b": 13.497, "c": 10.052, "beta": 98.21}, "sites": [["C", "2a", 0.0089, 0, 0.3859], ["C", "2a", 0.0213, 0.7499, 0.8958], ["C", "2a", 0.0359, 0.8531, 0.8322], ["C", "2a", 0.0547, 0.8305, 0.127], ["C", "2a", 0.0929, 0.3401, 0.7471], ["C", "2a", 0.0805, 0.9022, 0.3589], ["C", "2a", 0.0982, 0.2583, 0.9745], ["C", "2a", 0.0908, 0.932, 0.0604], ["C", "2a", 0.1688, 0.0544, 0.4885], ["C", "2a", 0.2136, 0.9232, 0.9289], ["C", "2a", 0.3197, 0.8605, 0.4346], ["C", "2a", 0.4051, 0.0094, 0.5614], ["C", "2a", 0.4849, 0.9132, 0.5355], ["H", "2a", 0.1181, 0.4685, 0.9583], ["H", "2a", 0.1099, 0.1983, 0.17], ["H", "2a", 0.1117, 0.1296, 0.5119], ["H", "2a", 0.1241, 0.8466, 0.7378], ["H", "2a", 0.1806, 0.3827, 0.1921], ["H", "2a", 0.2383, 0.7201, 0.9189], ["H", "2a", 0.242, 0.2073, 0.7574], ["H", "2a", 0.2271, 0.9788, 0.1317], ["H", "2a", 0.2235, 0.9966, 0.8837], ["H", "2a", 0.2686, 0.7985, 0.1565], ["H", "2a", 0.3015, 0.3755, 0.7766], ["H", "2a", 0.3778, 0.785, 0.4141], ["H", "2a", 0.3275, 0.3802, 0.4078], ["H", "2a", 0.4332, 0.8955, 0.949], ["O", "2a", 0.1287, 0.246, 0.6878], ["O", "2a", 0.3076, 0.211, 0.9528], ["N", "2a", 0.2321, 0.5397, 0.6959], ["N", "2a", 0.3182, 0.6225, 0.6722], ["N", "2a", 0.425, 0.6971, 0.6641], ["Cl", "2a", 0.3851, 0.5763, 0.3131]], "relaxed_in": "r²SCAN+rVV10", "starting_structure": "a measured one from the Crystallography Open Database"}, "values": {"refractive_index_at_long_wavelengths": 1.74, "electronic_permittivity": 3.04, "refractive_index_at_589_nm": 1.79, "refractive_index_at_589_nm_by_polarisation": {"at 29° from c": 1.62, "at 38° from a": 1.84, "along b": 1.89}, "birefringence_at_long_wavelengths": 0.239, "birefringence_at_589_nm": 0.272, "abbe_number": 24, "onset_of_direct_absorption_at_1_per_μm_eV": 4.48, "onset_above_band_gap_eV": 0.06, "onset_of_direct_absorption_at_10_per_μm_eV": 4.69, "direct_absorption_at_589_nm_per_μm": 0, "efficiency_of_an_ideal_solar_cell_0.5_μm_thick_by_direct_absorption_percent": 0.0}, "ground_state": {"method": "r²SCAN+rVV10", "program": "dft", "energy_above_hull_meV_per_atom": 301, "magnetic_order": "none"}, "notes_on_the_results": {"notes": ["Every transition is moved up by 0.90 eV, which makes the least direct gap 4.46 eV, as in HSE06. The band gap in HSE06 is 4.43 eV, and without phonons nothing is absorbed between the two.", "The transition across r²SCAN+rVV10's least direct gap, at the zone-boundary point k = (0.5, 0, 0), is forbidden or nearly so: its Kane energy 2|p|²/m is under 0.01 eV. The first transition at that point whose mean Kane energy is 1 eV or more lies 0.37 eV higher.", "Some polarisation reaches 1 per μm at 4.47 eV, and at 4.58 eV all of them do, a spread of 0.11 eV. The first polarisation lies at 28° from a and the last at 24° from c, 85° apart.", "Up to 11 eV, the mean ε₂, smoothed by 0.1 eV, has 5 peaks, of which the lowest in energy and the most prominent are 4.4 at 4.9 eV, 3.3 at 5.4 eV, 1.7 at 6.0 eV and 2.4 at 6.8 eV.", "The remaining notes are on the crystal's structure and ground state.", "Its volume ends 8% smaller than in the measured structure from which it began. The calculation leaves out thermal and zero-point expansion."]}, "run_times": {"this_property": ["HSE06 single point with band energies (66 atoms, 8 k-points, bands at 5 k-points): 41 s on 16 vCPUs (AMD EPYC).", "r²SCAN+rVV10 single point with independent-particle optics (66 atoms, 36 k-points, 18-point k-mesh for the optics, 256 bands, k·p interpolation between the k-points): 99 s on 16 vCPUs (Intel Xeon).", "r²SCAN+rVV10 single point with independent-particle optics (66 atoms, 36 k-points, 1 k-point for the optics, 99 empty bands): 29 s on 16 vCPUs (AMD EPYC).", "Together these used 45 vCPU-minutes."]}}